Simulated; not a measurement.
{"formula": "BaSrAu", "space_group": "I4mm", "property": "relaxed structure and formation energy", "method": {"name": "r²SCAN+rVV10", "program": "dft", "known_error": "On layered crystals in our tests, it missed measured formation enthalpies by 0.08 eV per atom and volumes by 1.9% on average. Its competing phases and elements may have used any of our builds. Put on one zero, their energies agreed within 0.13 meV per atom in nine of ten, but about one magnetic run in fifty ended in another state."}, "notes": ["A learned potential took the relaxation's first steps, and DFT finished it. No distortion of lower symmetry was looked for, except any that an order of spins or orbitals brings, so the crystal may be unstable against one.", "In our tests the cohesive energies of 22 transition metals missed by 0.4 eV per atom on average, and a compound carries its elements' errors in proportion.", "The states at the Fermi level are averaged over about 0.1 eV.", "The formation energy is relative to bcc Ba, fcc Sr (ferromagnetic in r²SCAN+rVV10, unlike the real metal; the moments lower that metal by about 8 meV per Sr atom) and fcc Au."], "values": {"formation_energy_eV_per_atom": -0.521, "cohesive_energy_eV_per_atom": 3.18, "band_gap_eV": 0.0, "states_at_fermi_level_per_eV_per_atom": 0.72, "unenhanced_sommerfeld_coefficient_mJ_per_K2_per_mol_of_atoms": 1.7, "density_g_per_cm3": 6.19, "volume_Å3_per_atom": 37.74, "magnetic_order": "antiferromagnetic", "kind_of_order_is_decided_in_this_method": false, "net_moment_μB_per_formula_unit": 0.0, "dimensions_of_bonding": 2, "is_polar": true, "nearest_neighbours_Å": {"Sr–Au": 3.27, "Ba–Au": 3.4}, "neighbours": {"Ba": "4 Au at 3.40 Å, 1 Sr at 3.68 Å and 4 Ba at 3.93 Å", "Sr": "4 Au at 3.27 Å, 1 Ba at 3.68 Å and 4 Sr at 3.93 Å", "Au": "4 Sr at 3.27 Å and 4 Ba at 3.40 Å"}, "shortest_distances_of_other_pairs_Å": {"Au–Au": 3.93}, "energy_above_hull_meV_per_atom": null}, "structure": {"cell": {"a": 3.934, "c": 14.633}, "sites": [["Ba", "2a", 0, 0, 0], ["Sr", "2a", 0, 0, 0.2513], ["Au", "2a", 0, 0, 0.6335]], "relaxed_in": "r²SCAN+rVV10", "before_relaxation": {"source": "a calculated one from the Alexandria database", "space_group": "I4mm", "cell": {"a": 4.019, "c": 14.552}, "sites": [["Ba", "2a", 0, 0, 0], ["Sr", "2a", 0, 0, 0.2551], ["Au", "2a", 0, 0, 0.6363]]}}, "notes_on_the_results": {"notes": ["The energy above the hull has no value, since the competing phases weren't searched for spins that no one atom holds, which could lower them too. Nor were the elements, so the formation energy may be too low. The crystal's state without spin lies at least 26 meV per atom above the hull, by our list of measured and predicted phases in the same method, and perhaps much more. Another structure of this formula, one built by analogy with a form of SrCaAu, in space group Pbca, lies 15 meV per atom below the crystal's state without spin.", "The strongest bonds, judged by their lengths, form layers, and the shortest contact between those is Ba–Sr at 4.58 Å.", "The magnetic order is undecided, since the lowest states are too close to rank with confidence. The spin density's absolute value adds up to 0.41 μB per formula unit, and the moments within atomic spheres, without their signs, to 0.08. Before it's relaxed, this state lies 2.0 meV per atom below the one without spin, and 1.9 on a finer k-mesh. DFT often gives a metal weak moments that the real one lacks, so this one's may not be real.", "The lowest ferrimagnetic state lies 0.5 meV per atom above this one, with the full k-points and before either is relaxed.", "Its bands and formation energy have no values with spin–orbit coupling, since the run with it ended with other moments than the run without, which may or may not be the coupling's doing. Those runs have no gap, with the coupling or without it."]}, "run_times": {"relaxation_and_ground_state": ["The learned potential PET-MAD, first guess at the structure, which DFT may not use (3 atoms): 13 s on 4 vCPUs (AMD EPYC).", "r²SCAN+rVV10 single point, 4 runs (3 atoms): from 12 s (400 k-points, light settings) to 34 s (400 k-points, spin-polarised, light settings) on 4 vCPUs (Intel Xeon), summing to 88 s.", "r²SCAN+rVV10 relaxation (3 atoms, 400 k-points, spin-polarised, 5 steps): 76 s on 4 vCPUs (Intel Xeon).", "r²SCAN+rVV10 relaxation (3 atoms, 1,944 k-points, 4 steps): 20 s on 16 vCPUs (Intel Xeon).", "r²SCAN+rVV10 single point, 17 runs: from 9 s (3 atoms, 200 k-points, light settings) to 5.9 min (3 atoms, 4,608 k-points, spin-polarised) on 4 vCPUs (Intel Xeon), summing to 26 min.", "r²SCAN+rVV10 relaxation (6 atoms, 972 k-points, spin-polarised, 5 steps): 3.5 min on 4 vCPUs (Intel Xeon).", "r²SCAN+rVV10 single point with band energies (6 atoms, 972 k-points, bands at 111 k-points, spin-polarised): 2.0 min on 4 vCPUs (Intel Xeon).", "r²SCAN+rVV10 single point with density of states (6 atoms, 98 k-points, 784-point k-mesh for the density of states, spin-polarised): 58 s on 4 vCPUs (Intel Xeon).", "r²SCAN+rVV10+SOC single point with density of states (6 atoms, 98 k-points, 784-point k-mesh for the density of states): 9.5 min on 4 vCPUs (Intel Xeon).", "Together these used 3.1 vCPU-hours."]}}